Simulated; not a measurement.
{"formula": "LiSn(CO3)(PO4)", "space_group": "P2_1/m", "property": "spin–orbit splittings at the band edges", "method": {"name": "r²SCAN with spin–orbit coupling", "program": "dft", "known_error": "In our tests on 11 semiconductors with no atom heavier than tellurium, r²SCAN's split-off energies were typically 5% under the measured ones (in Carrier and Wei, arXiv:cond-mat/0403409), while its gaps are usually too narrow, and its spin splittings have had only one test against measurement (Sakano et al., arXiv:1205.3005)."}, "notes": ["The bands, and so the gap, were made self-consistent with spin–orbit coupling, with no atom moved.", "The crystal has an inversion, which with time reversal keeps every level twofold, so no band's spins are split.", "Coordinates of k are in the reciprocal axes of the conventional cell.", "The remaining notes are on the crystal's structure and ground state.", "The gap in r²SCAN is typically 20 to 30% too narrow, by our tests."], "caution": "The crystal's structure or ground state is in some doubt; see the notes after the results.", "structure": {"cell": {"a": 5.012, "b": 6.457, "c": 8.599, "beta": 95.2}, "sites": [["Li", "2e", 0.1554, 0.25, 0.1025], ["Sn", "2e", 0.7805, 0.25, 0.6769], ["C", "2e", 0.6169, 0.25, 0.9466], ["P", "2e", 0.2577, 0.25, 0.4162], ["O", "2e", 0.1078, 0.25, 0.5614], ["O", "2e", 0.4641, 0.25, 0.8149], ["O", "2e", 0.5585, 0.25, 0.4685], ["O", "2e", 0.5327, 0.25, 0.0763], ["O", "2e", 0.8785, 0.25, 0.9238], ["O", "4f", 0.1848, 0.0654, 0.3067]], "relaxed_in": "r²SCAN", "starting_structure": "a calculated one from the Materials Project"}, "values": {"r²SCAN_gap_without_the_coupling_eV": 4.19, "r²SCAN_gap_with_the_coupling_eV": 4.2, "valence_top_at": "zone-boundary point k = (0.5, 0.5, 0)", "conduction_bottom_at": "Γ", "valence_spin_splitting_meV": 0, "valence_spin_splitting_coefficient_α_eV_Å": 0, "conduction_spin_splitting_meV": 0, "conduction_spin_splitting_coefficient_α_eV_Å": 0}, "ground_state": {"method": "r²SCAN", "program": "dft", "energy_above_hull_meV_per_atom": 48, "magnetic_order": "none"}, "notes_on_the_results": {"notes": ["Without the coupling, neither edge is a threefold level that lies clear of the other bands, so no split-off energy is given.", "The remaining notes are on the crystal's structure and ground state.", "The crystal's relaxation moved far from the starting structure.", "Learned potentials relaxed some other structures of this formula and put them higher, and DFT didn't calculate them, so one may still be lower."]}, "run_times": {"this_property": ["r²SCAN+SOC single point with band energies (22 atoms, 36 k-points, with a search for the band edges over many further k-points): 20 s on 16 vCPUs (AMD EPYC)."]}}